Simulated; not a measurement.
{"formula": "BaIn(BF4)F2", "space_group": "P1", "property": "orbital make-up of the electronic states", "method": {"name": "r²SCAN, with Löwdin's projections of the states", "program": "our DFT code", "known_error": "In our tests on 61 crystals, our DFT code and VASP agreed within 0.05 eV on a centre and 1 point on a share nine times in ten, but another choice of orbitals often changes a share by 10 to 60% of itself, and typically moves a centre by 0.1 eV, or by 0.3 for an early metal's d and 0.7 for a metal's p."}, "notes": ["Our DFT code projects the states on free atoms' orbitals, made orthogonal by Löwdin's method, and our own script averages over energy, so counts and shares are approximate.", "A shell's centre is the mean energy of the middle 80% of its filled states, over all its element's atoms, and its marks are the means around their 10% and 90% points. Its count includes its share of the bonds, so a formally empty shell has one too.", "What a shell has below the lowest energy that is counted, as in the 2s bands of N, O and F, is left out, so its count can be short.", "Energies are from the valence-band top, and states are counted down to −12 eV, or −17 for Ba 5p and In 5s. A shell may have gaps between its marks, so its centre is a mean and needn't be a level. Weight in a distant band can pull a mark far out, and the centre too.", "The shares of the highest filled and the lowest empty state are means over any states that are degenerate with them. Those within 0.3 eV can differ, since a flatter band nearby can outweigh that state.", "The rest of the states lies in shells that aren't named, such as most elements' outer s, or in no orbital, as between the atoms. Most metals' empty p shells aren't projected on, so their neighbours' counts and shares take in part of that weight.", "The empty d shell of Ba is projected on for the shares, and not for the counts.", "The d shell of Ba is wide enough to take in part of the neighbours' states, so its weight in the filled states can be too high.", "These states are calculated without spin–orbit coupling, which would split Ba 5p and In 5p.", "The remaining notes are on the crystal's structure and ground state.", "The gap of a halide in r²SCAN is typically 25 to 35% too narrow, by our tests."], "caution": "The crystal's structure or ground state is in some doubt; see the notes after the results.", "structure": {"cell": {"a": 4.511, "b": 4.8, "c": 7.401, "alpha": 70.74, "beta": 73.52, "gamma": 90.17}, "sites": [["Ba", "1a", 0, 0, 0], ["In", "1a", 0.63, 0.7345, 0.6176], ["B", "1a", 0.2752, 0.3627, 0.2911], ["F", "1a", 0.1318, 0.5813, 0.8339], ["F", "1a", 0.2669, 0.202, 0.4864], ["F", "1a", 0.3943, 0.6591, 0.2364], ["F", "1a", 0.4608, 0.2396, 0.1544], ["F", "1a", 0.589, 1.0221, 0.8134], ["F", "1a", 0.9752, 0.361, 0.2693]], "relaxed_in": "r²SCAN", "starting_structure": "a calculated one from the Alexandria database"}, "values": {"filled_shells": {"Ba 5p": {"electrons_per_atom": 5.9, "centre_eV": -11.49, "lower_mark_eV": -11.6, "upper_mark_eV": -10.3}, "In 5s": {"electrons_per_atom": 1.8, "centre_eV": -1.18, "lower_mark_eV": -5.2, "upper_mark_eV": -0.1}, "In 5p": {"electrons_per_atom": 0.5, "centre_eV": -3.0, "lower_mark_eV": -6.6, "upper_mark_eV": -0.1}, "B 2p": {"electrons_per_atom": 0.8, "centre_eV": -7.95, "lower_mark_eV": -8.2, "upper_mark_eV": -7.0}, "F 2p": {"electrons_per_atom": 5.6, "centre_eV": -4.96, "lower_mark_eV": -8.3, "upper_mark_eV": -3.3}}, "shares_within_0.3_eV_of_the_valence_band_top_percent": {"In 5s": 65, "F 2p": 20, "In 5p": 10, "Ba 5d": 3, "the rest": 2}, "shares_within_0.3_eV_of_the_conduction_band_bottom_percent": {"In 5p": 68, "Ba 5d": 5, "F 2p": 3, "In 5s": 1, "the rest": 22}, "shares_of_the_highest_filled_state_percent": {"In 5s": 68, "F 2p": 17, "In 5p": 12, "Ba 5d": 2, "the rest": 1}, "shares_of_the_lowest_empty_state_percent": {"In 5p": 68, "Ba 5d": 1, "F 2p": 1, "In 5s": 1, "the rest": 28}}, "ground_state": {"method": "r²SCAN", "program": "our DFT code", "energy_above_hull_meV_per_atom": 52, "magnetic_order": "none"}, "notes_on_the_results": {"notes": ["The highest energy at which Ba 5p holds most of the states is −11.30 eV, and the next band begins 1.70 eV above that.", "The remaining notes are on the crystal's structure and ground state.", "The crystal's relaxation moved far from the starting structure."]}, "run_times": {"this_property": ["Our DFT code, r²SCAN single point with density of states, 2 runs (9 atoms, 144 k-points, 1,404-point k-mesh for the density of states): 36 to 49 s each on 16 vCPUs (AMD EPYC).", "Of these, the runs added for the analysis of the shells (methods run: r²SCAN) used 9.6 vCPU-minutes.", "Of these, the runs added for the analysis of the band edges (methods run: r²SCAN) used 13 vCPU-minutes.", "A calculation may also rest on runs that weren't added for it."]}}